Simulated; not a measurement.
{"property": "core-level binding energies and their shifts (XPS)", "surface": "amorphous SiO₂ with 4.1 Si–CH₃ per nm²", "species": "BuPO3H2 (butylphosphonic acid), adsorbed whole. No atom of it is within bonding distance of the surface. It donates 2 hydrogen bonds.", "structure_from": "r²SCAN+rVV10 in our DFT code relaxed it, after a search with a learned potential. It's the lowest structure found in which the adsorbate stays whole, and its reactions, which may lead lower, weren't searched for. In that functional it lies at -0.96 eV from the clean slab and the free adsorbate.", "series": ["Core levels after adsorption of butyl compounds, BuX, on amorphous SiO₂ with 4.1 Si–CH₃ per nm², changing the head group X", "Core levels after adsorption of BuPO3H2 on the metals, nitrides and oxides that meet in selective deposition, changing the surface", "Core levels after adsorption of BuPO3H2 on amorphous SiO₂, changing how the surface is ended"], "slab": "The slab was cut from a glass that the learned potential PET-MAD-S 1.6 quenched from the melt, and that r²SCAN+rVV10 relaxed to zero stress. Its lower part is held, and the cut bonds there are capped with H or OH. That potential chose which silanols to condense, and annealed the top, and r²SCAN+rVV10 then chose among several forms. CH₃ took the place of every silanol's OH, and one Si bears two. Here its cell has 57 O, 29 Si, 35 H, 10 C and P in all, on 1.45 nm², which makes 0.69 of the added species per nm². This is one patch of 1.5 nm² of one glass, whose sites differ from each other and from other patches'. It has strained small rings, and hollows about 5 Å deep. Its CH₃ are crowded, so taking one off can also release strain.", "definition": "A binding energy is the energy that takes one electron out of that atom's core shell, with the other electrons relaxed and the nuclei held, as in the main line of an X-ray photoelectron spectrum (XPS). It counts from the clean face's vacuum level, with the substrate's own lines held where they are on the clean face, as spectra are aligned in practice. A measured spectrum counts from the sample's Fermi level, and so lies several eV lower, so it's the distances between the lines here, the substrate's included, that compare with one. A shift is this line less the other, so that a positive one is a higher binding energy. Its initial-state part is the change in the depth of the shell's Kohn–Sham level without a hole, and its final-state part is the rest, which is negative where the hole is better screened. Satellites, multiplets and vibrations are left out.", "method": "Plane-wave PAW DFT in VASP 6.6.1, in r²SCAN, HSE06 and PBEsol, all on that one structure, with a cutoff of 450 eV, real-space projectors, Gaussian smearing of 0.05 eV, the Γ point, and the Coulomb kernel cut off across the vacuum. The PAW files are O, Si_GW, H, C and P_GW. Each energy is the difference of two self-consistent total energies, with and without the hole (ΔSCF). The hole is spherical and has no spin, and the rest of the core is frozen. The runs have no spin. The electron leaves the slab. Our own classical correction turns the thin slab, with a hole in every cell, into a thick solid with one hole. It treats the hole as a charge in a layered dielectric (after Komsa and Pasquarello, Phys. Rev. Lett. 110, 095505, 2013), whose permittivity is the slab's own answer to a field in r²SCAN. With a hole the bands' fillings are held, with few or no empty bands, so VASP's warnings of too few bands and of their order are expected. The energy is minimised until a step gains under 3 meV, or for at most 16 steps (twice, if those still gain over 30), in PBEsol from the ground state's orbitals, and then in each other functional from the last one's. That aims at the state which grows out of the ground state, though where the hole pulls an empty level down, electrons can drift into it. Charges are Bader's, from critic2, and count the hole's own. They're only a rough guide to a shift, since a hole makes its atom's basin swell, and the border between two atoms of one element moves easily. So a species' gain of Bader electrons overstates what the hole draws from the slab, most of all where its atom is bonded to the surface. A bond here is a distance within about 0.4 Å of the sum of two covalent radii.", "scale": "The calculation gives only differences, so each functional is made to match one measured line of each element, which no shift depends on: P 2p3/2 at 137.04 eV in PH3 gas (our estimate from the 136.87 eV of Perry et al., 1974, on a later calibration); O 1s at 539.9 eV in H2O gas (as given by Ozaki et al., 2016); C 1s at 290.84 eV in CH4 gas (as given by Wang and Chong, 2025); Si 2p3/2 at 107.1 eV in SiH4 gas (our estimate from the 107.3 eV that Ozaki et al., 2016 give for Si 2p, which we take for the doublet's centre).", "known_errors": "Our lab check was on OH, water and small molecules on oxides, half of them on TiO₂. r²SCAN missed 14 measured shifts between two lines of one element in one sample by 0.30 eV on average, or 11% of their mean size (HSE06 by 0.31 eV and PBEsol by 0.29 eV), and by 1.1 at most, and had the right sign in 14 of the 14 of 0.2 eV or more. It missed 4 distances between lines of unlike elements by 0.34 eV on average, or 0.16% (HSE06 by 0.26 eV and PBEsol by 0.53 eV), and by 0.5 at most. That met our own marks. It had no case like this one, with such a species on this sort of substrate, so these values' errors may be larger. On the molecules by which we chose the PAW files, r²SCAN's shifts differed on average from those of all-electron PySCF, whose whole core relaxes, by 0.25 eV for P (7%; 6 molecules; 0.10 eV in the final-state part alone), 0.03 eV for O (2%; 8 molecules; 0.05 eV in the final-state part alone), 0.05 eV for C (1%; 10 molecules; 0.03 eV in the final-state part alone) and 0.18 eV for Si (7%; 6 molecules; 0.11 eV in the final-state part alone). In tests on a few insulators and semiconductors, a line moved by 0.03 eV on average and 0.16 at most with the holes twice as far apart, at the same coverage (21 holes, in PBEsol); by 0.03 eV on average and 0.10 at most with a thicker slab (9 holes, in PBEsol); by 0.01 eV on average and 0.08 at most with a finer k-mesh (15 holes, in PBEsol); by 0.03 eV on average and 0.13 at most with a cutoff of 600 eV and exact projectors (9 holes, in r²SCAN). Between our thin slabs of one compound, the distance of the substrate's own lines from each other varies by up to about 0.4 eV (0.7 in SrTiO₃). No shift of a surface species from a free molecule was checked against measurements, and such a one also has the error of the face's vacuum level. The lines are for this coverage, and include the field of the species in the other cells. In three PBEsol tests outside metals, a quarter of the coverage moved a line by 0.14 to 0.37 eV, or 14 to 27% of the species' change to the vacuum level. A line also depends on its structure: bonds 0.02 Å shorter moved one molecule's Hf 4f by 0.22 eV.", "substrate": {"about": "Its own lines are of a hole on one atom near the clean slab's middle, which is only 5 Å under its outermost atoms, moved by their initial-state shifts to the mean of that element's atoms there.", "binding_energy_eV": {"Si 2p3/2": {"r²SCAN": 108.09, "HSE06": 108.1, "PBEsol": 107.83}, "O 1s": {"r²SCAN": 537.34, "HSE06": 537.28, "PBEsol": 537.31}}, "standard_deviation_of_those_atoms'_levels_in_r²SCAN_eV": {"Si": 0.22, "O": 0.18}, "electronic_permittivity_in_the_slab's_middle_in_r²SCAN": 2.3, "change_of_the_vacuum_level_from_the_clean_face's_in_r²SCAN_eV": 0.03}, "lines": [{"line": "P 2p3/2", "atom": "P1", "which_is": "P in BuPO3H2 (which has no bond to the surface), bonded to 3 O and C", "atoms_like_it_with_itself": 1, "bond_lengths_ang": {"O": [1.47, 1.59, 1.6], "C": [1.79]}, "height_over_the_clean_face's_outermost_heavy_atom_ang": -0.6, "binding_energy_eV": {"r²SCAN": 137.97, "HSE06": 138.07, "PBEsol": 137.68}, "shifts": [{"from": "free BuPO3H2's P bonded to 3 O and C", "eV": {"r²SCAN": -1.28, "HSE06": -1.3, "PBEsol": -1.35}, "initial-state_part_in_r²SCAN_eV": -0.43, "final-state_part_in_r²SCAN_eV": -0.85}], "in_r²SCAN": {"bader_charge_without_and_with_the_hole_e": [3.49, 2.77], "species'_gain_of_bader_electrons_with_the_hole": 0.07, "correction_for_the_hole's_images_already_included_eV": 2.32}}, {"line": "O 1s", "atom": "O2", "which_is": "O in BuPO3H2 (which has no bond to the surface), bonded to P", "atoms_like_it_with_itself": 1, "bond_lengths_ang": {"P": [1.47]}, "height_over_the_clean_face's_outermost_heavy_atom_ang": -1.5, "binding_energy_eV": {"r²SCAN": 535.41, "HSE06": 535.37, "PBEsol": 535.44}, "shifts": [{"from": "the substrate's own line", "eV": {"r²SCAN": -1.93, "HSE06": -1.91, "PBEsol": -1.87}, "initial-state_part_in_r²SCAN_eV": -1.82, "final-state_part_in_r²SCAN_eV": -0.11}, {"from": "free BuPO3H2's O bonded to P", "eV": {"r²SCAN": -1.31, "HSE06": -1.34, "PBEsol": -1.38}, "initial-state_part_in_r²SCAN_eV": -0.37, "final-state_part_in_r²SCAN_eV": -0.94}], "in_r²SCAN": {"bader_charge_without_and_with_the_hole_e": [-1.48, -0.82], "species'_gain_of_bader_electrons_with_the_hole": 0.07, "correction_for_the_hole's_images_already_included_eV": 2.29}}, {"line": "C 1s", "atom": "C3", "which_is": "C in BuPO3H2 (which has no bond to the surface), bonded to 2 H, C and P", "atoms_like_it_with_itself": 1, "bond_lengths_ang": {"H": [1.09, 1.09], "C": [1.53], "P": [1.79]}, "height_over_the_clean_face's_outermost_heavy_atom_ang": 0.9, "binding_energy_eV": {"r²SCAN": 289.77, "HSE06": 289.84, "PBEsol": 289.78}, "shifts": [{"from": "free BuPO3H2's C bonded to 2 H, C and P", "eV": {"r²SCAN": -1.08, "HSE06": -1.08, "PBEsol": -1.14}, "initial-state_part_in_r²SCAN_eV": -0.37, "final-state_part_in_r²SCAN_eV": -0.71}], "in_r²SCAN": {"bader_charge_without_and_with_the_hole_e": [-0.62, -1.36], "species'_gain_of_bader_electrons_with_the_hole": 0.06, "correction_for_the_hole's_images_already_included_eV": 2.43}}, {"line": "O 1s", "atom": "O4", "which_is": "O in BuPO3H2 (which has no bond to the surface), bonded to H and P", "atoms_like_it_with_itself": 2, "bond_lengths_ang": {"H": [0.98], "P": [1.59]}, "hydrogen_bonds": ["donated to O, 1.91 Å from the H"], "height_over_the_clean_face's_outermost_heavy_atom_ang": -0.2, "binding_energy_eV": {"r²SCAN": 537.83, "HSE06": 537.83, "PBEsol": 537.74}, "shifts": [{"from": "the substrate's own line", "eV": {"r²SCAN": 0.5, "HSE06": 0.55, "PBEsol": 0.43}, "initial-state_part_in_r²SCAN_eV": 0.07, "final-state_part_in_r²SCAN_eV": 0.43}, {"from": "free BuPO3H2's O bonded to H and P", "eV": {"r²SCAN": -1.65, "HSE06": -1.64, "PBEsol": -1.7}, "initial-state_part_in_r²SCAN_eV": -0.66, "final-state_part_in_r²SCAN_eV": -0.99}], "in_r²SCAN": {"bader_charge_without_and_with_the_hole_e": [-1.43, -0.86], "species'_gain_of_bader_electrons_with_the_hole": 0.09, "range_of_the_like_atoms'_initial-state_shifts_from_this_one_eV": [0.0, 0.07], "correction_for_the_hole's_images_already_included_eV": 2.32}}, {"line": "C 1s", "atom": "C5", "which_is": "C in BuPO3H2 (which has no bond to the surface), bonded to 2 H and 2 C", "atoms_like_it_with_itself": 2, "bond_lengths_ang": {"H": [1.1, 1.1], "C": [1.52, 1.52]}, "height_over_the_clean_face's_outermost_heavy_atom_ang": 1.9, "binding_energy_eV": {"r²SCAN": 289.81, "HSE06": 289.85, "PBEsol": 289.82}, "shifts": [{"from": "free BuPO3H2's C bonded to 2 H and 2 C (the mean of 2 such atoms, at 290.74 eV in r²SCAN, which lie from 290.71 to 290.77)", "eV": {"r²SCAN": -0.93, "HSE06": -0.93, "PBEsol": -0.98}, "initial-state_part_in_r²SCAN_eV": -0.34, "final-state_part_in_r²SCAN_eV": -0.59}], "in_r²SCAN": {"bader_charge_without_and_with_the_hole_e": [0.06, -1.05], "species'_gain_of_bader_electrons_with_the_hole": 0.04, "range_of_the_like_atoms'_initial-state_shifts_from_this_one_eV": [0.0, 0.09], "correction_for_the_hole's_images_already_included_eV": 2.54}}, {"line": "C 1s", "atom": "C6", "which_is": "C in BuPO3H2 (which has no bond to the surface), bonded to 3 H and C", "atoms_like_it_with_itself": 1, "bond_lengths_ang": {"H": [1.09, 1.09, 1.09], "C": [1.52]}, "height_over_the_clean_face's_outermost_heavy_atom_ang": 1.5, "binding_energy_eV": {"r²SCAN": 289.6, "HSE06": 289.62, "PBEsol": 289.58}, "shifts": [{"from": "free BuPO3H2's C bonded to 3 H and C", "eV": {"r²SCAN": -1.02, "HSE06": -1.02, "PBEsol": -1.08}, "initial-state_part_in_r²SCAN_eV": -0.36, "final-state_part_in_r²SCAN_eV": -0.66}], "in_r²SCAN": {"bader_charge_without_and_with_the_hole_e": [-0.02, -1.08], "species'_gain_of_bader_electrons_with_the_hole": 0.04, "correction_for_the_hole's_images_already_included_eV": 2.53}}], "agreement_of_the_functionals": {"shifts_whose_sign_they_agree_on": 8, "shifts_whose_sign_they_disagree_on": 0, "their_mean_span": "0.07 eV, or 6% of the shifts' mean size"}, "clean_face's_top_atoms'_binding_energies_in_r²SCAN_eV": ["C bonded to 3 H and Si, 0.7 Å deep: 289.31", "O bonded to 2 Si, 1.6 Å deep: 537.11"], "structure": {"about": "In Å, with z along the outward normal. The atoms with lines are numbered, and the rest of the species and the slab's nearest atoms follow.", "cell_ang": [[12.048, 0.0, 0.0], [-0.184, 12.041, 0.0], [0.0, 0.0, 24.0]], "atoms": ["P1 0.00 0.00 0.00", "O2 1.07 0.49 -0.89", "C3 -0.19 0.92 1.53", "O4 0.15 -1.51 0.47", "C5 -0.55 3.25 2.50", "C6 -0.72 4.73 2.19", "C -0.29 2.42 1.25", "O -1.46 0.06 -0.64", "H 0.15 5.12 1.66", "H -1.59 4.90 1.56", "H -0.85 5.32 3.10", "H -1.44 2.87 3.01", "H 0.28 3.10 3.20", "H -1.08 2.61 0.52", "H 0.63 2.76 0.77", "H 0.68 0.70 2.16", "H -1.08 0.55 2.05", "H 0.85 -1.97 -0.03", "H -1.45 0.49 -1.52", "O -2.00 1.39 -3.10", "O 2.51 -2.48 -0.84", "H -3.17 2.75 1.17", "H 2.60 2.30 -0.43", "H 2.85 -0.90 1.30", "H -3.61 1.34 0.21", "O 1.07 -4.52 -0.86", "O -1.70 -1.22 -3.62", "H 3.41 0.61 0.59", "Si -2.40 0.16 -4.14", "O -3.59 4.86 -0.42", "O 3.42 -0.48 -2.28", "C -3.96 2.30 0.58", "H 3.03 4.01 -0.30", "C 3.40 2.99 -0.14", "O -1.40 6.41 -0.96", "Si 2.51 -4.00 -1.40", "O -1.70 4.03 -2.01", "H 3.61 2.88 0.92", "Si 3.69 -1.35 -0.91", "Si -2.49 2.97 -2.98", "H -3.34 -2.39 -0.03", "C 3.64 -0.45 0.69", "Si -2.50 5.37 -1.49"]}, "run_times": ["the ground state of a slab in VASP, in PBEsol and then r²SCAN and then HSE06, with its answer to a field (132 atoms): 1,041 s on 16 vCPUs (AMD EPYC).", "a core hole of a slab in VASP, in PBEsol and then r²SCAN and then HSE06, 6 runs (132 atoms): 471 to 711 s each on 16 vCPUs (AMD EPYC, Intel Xeon)."]}